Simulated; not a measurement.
{"property": "core-level binding energies and their shifts (XPS)", "surface": "bare Pd(111)", "species": "The face's own top atoms, with nothing added.", "structure_from": "r²SCAN+rVV10 in our DFT code relaxed it.", "series": ["Core levels of the close-packed faces of bare metals, changing the metal"], "slab": "The slab was cut from the bulk crystal, with 4 atomic layers. The lowest 2 are held at the bulk's places. Here its cell has 64 Pd in all, on 1.05 nm².", "definition": "A binding energy is the energy that takes one electron out of that atom's core shell, with the other electrons relaxed and the nuclei held, as in the main line of an X-ray photoelectron spectrum (XPS). It counts from the Fermi level. For a shift from a gas, the clean face's work function is added. A shift is this line less the other, so that a positive one is a higher binding energy. Its initial-state part is the change in the depth of the shell's Kohn–Sham level without a hole, and its final-state part is the rest, which is negative where the hole is better screened. Satellites, multiplets and vibrations are left out.", "method": "Plane-wave PAW DFT in VASP 6.6.1, in r²SCAN, RPBE and PBEsol, all on that one structure, with a cutoff of 450 eV, real-space projectors, Gaussian smearing of 0.15 eV, a shifted 3×3 mesh, and the Coulomb kernel cut off across the vacuum. The PAW file is Pd. Each energy is the difference of two self-consistent total energies, with and without the hole (ΔSCF). The hole is spherical and has no spin, and the rest of the core is frozen. The runs have no spin. The electron goes to the Fermi level. Our own classical correction, for a charge and its mirror image with the calculated dipole, takes out the repulsion of the hole's periodic images. Charges are Bader's, from critic2, and count the hole's own. They're only a rough guide to a shift, since a hole makes its atom's basin swell, and the border between two atoms of one element moves easily. A bond here is a distance within about 0.4 Å of the sum of two covalent radii.", "scale": "The calculation gives only differences, so each functional is made to match one measured line of each element, which no shift depends on: Pd 3d5/2 at 335.08 eV from the Fermi level in palladium (as given by NIST Technical Note 1289).", "known_errors": "Our lab check was on faces of metals, clean and with atoms or small molecules. r²SCAN missed 19 measured shifts of the substrate's own top atoms by 0.07 eV on average, or 20% of their mean size (RPBE by 0.06 eV and PBEsol by 0.06 eV), and by 0.1 at most, and had the right sign in 15 of the 15 of 0.2 eV or more. It missed 34 binding energies by 0.20 eV on average, or 0.05% (RPBE by 0.26 eV and PBEsol by 0.27 eV), and by 0.7 at most. In a change of those from one species or surface to another it missed by 0.29 eV, or 23% of the changes' mean size. That met our own marks. On the molecules by which we chose the PAW files, r²SCAN's shifts differed on average from those of all-electron PySCF, whose whole core relaxes, by 0.12 eV for Pd (in a shift of only 0.0; 2 molecules; 0.01 eV in the final-state part alone). In tests on Al, Cu or Ru, a line moved by 0.02 eV on average and 0.07 at most with the holes twice as far apart, at the same coverage (6 holes, in PBEsol); by 0.01 eV on average and 0.02 at most with a finer k-mesh (6 holes, in PBEsol); by 0.04 eV on average and 0.14 at most with a cutoff of 600 eV and exact projectors (6 holes, in r²SCAN). At the top of a tall species the holes' distance moved one by 0.11 eV. No thicker slab of a metal was tested. A line also depends on its structure: bonds 0.02 Å shorter moved one molecule's Hf 4f by 0.22 eV.", "substrate": {"about": "Its own lines are of a hole in a supercell of 64 atoms of the bulk crystal, at the slab's calculated lattice. The scales' crystals have lattices of their own, so even a pure metal's line can differ a little from the one that sets its scale.", "binding_energy_eV": {"Pd 3d5/2": {"r²SCAN": 335.09, "RPBE": 335.09, "PBEsol": 335.09}}, "clean_face's_work_function_eV": {"r²SCAN": 5.28, "RPBE": 5.08, "PBEsol": 5.4}}, "lines": [{"line": "Pd 3d5/2", "atom": "Pd1", "which_is": "Pd bonded to 9 Pd", "atoms_like_it_with_itself": 16, "bond_lengths_ang": {"Pd": "2.75 to 2.76"}, "height_over_the_clean_face's_outermost_heavy_atom_ang": 0.0, "binding_energy_eV": {"r²SCAN": 334.83, "RPBE": 334.8, "PBEsol": 334.79}, "shifts": [{"from": "the substrate's own line", "eV": {"r²SCAN": -0.26, "RPBE": -0.28, "PBEsol": -0.29}, "initial-state_part_in_r²SCAN_eV": -0.41, "final-state_part_in_r²SCAN_eV": 0.15}], "in_r²SCAN": {"bader_charge_without_and_with_the_hole_e": [-0.04, 0.15], "correction_for_the_hole's_images_already_included_eV": 0.0}}, {"line": "Pd 3d5/2", "atom": "Pd2", "which_is": "Pd bonded to 12 Pd", "atoms_like_it_with_itself": 16, "bond_lengths_ang": {"Pd": "2.74 to 2.76"}, "height_over_the_clean_face's_outermost_heavy_atom_ang": -2.2, "binding_energy_eV": {"r²SCAN": 335.02, "RPBE": 335.02, "PBEsol": 335.03}, "shifts": [{"from": "the substrate's own line", "eV": {"r²SCAN": -0.06, "RPBE": -0.06, "PBEsol": -0.06}, "initial-state_part_in_r²SCAN_eV": 0.0, "final-state_part_in_r²SCAN_eV": -0.06}], "in_r²SCAN": {"bader_charge_without_and_with_the_hole_e": [0.03, 0.19], "correction_for_the_hole's_images_already_included_eV": 0.0}}], "agreement_of_the_functionals": {"shifts_whose_sign_they_agree_on": 1, "shifts_whose_sign_they_disagree_on": 0, "other_shifts_within_0.1_eV_of_zero_in_one_or_more": 1, "their_mean_span": "0.02 eV, or 12% of the shifts' mean size"}, "structure": {"about": "In Å, with z along the outward normal. The atoms with lines are numbered, and the slab's nearest atoms follow.", "cell_ang": [[11.004, 0.0, 0.0], [-5.502, 9.529, 0.0], [0.0, 0.0, 17.0]], "atoms": ["Pd1 0.00 0.00 0.00", "Pd2 0.00 -1.59 -2.25", "Pd -1.38 -0.79 -4.48", "Pd 0.00 -3.17 -4.48", "Pd 1.37 -0.79 -4.48", "Pd -2.75 -1.59 -2.25", "Pd -1.38 -3.97 -2.25", "Pd -1.38 0.79 -2.25", "Pd 1.37 -3.97 -2.25", "Pd 2.75 -1.59 -2.25", "Pd 1.37 0.80 -2.25", "Pd -1.37 -2.38 0.00", "Pd -2.75 0.00 0.00", "Pd 1.38 -2.38 0.00", "Pd -1.37 2.38 0.00", "Pd 2.75 0.00 0.00", "Pd 1.38 2.38 0.00"]}, "run_times": ["the ground state of a slab in VASP, in PBEsol and then RPBE and then r²SCAN (64 atoms): 1,743 s on 16 vCPUs (AMD EPYC).", "a core hole of a slab in VASP, in PBEsol and then RPBE and then r²SCAN, 2 runs (64 atoms): 1,507 to 1,633 s each on 16 vCPUs (AMD EPYC).", "the ground state of a crystal in VASP, in PBEsol and then RPBE and then r²SCAN (64 atoms): 2,694 s on 16 vCPUs (AMD EPYC).", "a core hole of a crystal in VASP, in PBEsol and then RPBE and then r²SCAN (64 atoms): 5,098 s on 16 vCPUs (AMD EPYC)."]}